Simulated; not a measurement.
{"material": "amorphous Ga₇₅Fe₂₅", "nominal_atomic_percent": {"Fe": 25.0, "Ga": 75.0}, "how_its_cells_were_made": "The learned potential PET-OMat-S 1.0 cooled 6 melts of about 100 atoms (starting temperature 1000 to 1200 K) at 8 to 9.1 K/ps, with its pressure corrected to DFT's, to 45% of their starting temperature, and then to 300 K in a few ps. VASP, in r²SCAN at one k-point, with collinear spin from a ferromagnetic start, then relaxed each glass's atoms and volume at 0 K. So fast a quench leaves more disorder than a real glass has, and the composition may really crystallise or unmix.", "cell": "Number 5 of 6. One cell's values scatter about the glass's.", "atoms_in_the_cell": {"Fe": 25, "Ga": 74}, "structure": {"method": "A learned potential's quench, relaxed in r²SCAN by VASP.", "cubic_cell_side_angstrom": 11.641, "positions_angstrom": {"Fe": [[6.61, 4.41, 6.34], [5.8, 6.02, 3.01], [5.17, 0.78, 4.7], [1.33, 1.65, 0.85], [4.4, 5.12, 10.67], [0.76, 3.05, 5.79], [6.57, 1.5, 2.74], [8.22, 10.91, 8.88], [8.65, 0.28, 1.93], [0.63, 10.54, 4.49], [2.64, 6.78, 6.3], [11.56, 5.04, 9.47], [7.25, 3.93, 10.83], [5.64, 3.39, 1.4], [5.59, 10.13, 5.35], [8.06, 8.11, 8.81], [9.87, 2.67, 5.76], [9.45, 7.39, 6.25], [0.87, 9.83, 9.28], [4.13, 1.46, 8.79], [4.78, 9.68, 0.16], [10.5, 5.47, 2.18], [3.07, 6.64, 3.66], [4.85, 10.66, 2.95], [8.87, 1.61, 9.64]], "Ga": [[4.25, 8.48, 6.42], [9.27, 8.75, 10.69], [2.13, 8.41, 7.92], [7.47, 6.28, 10.15], [4.09, 1.56, 2.45], [10.6, 9.12, 5.23], [9.12, 1.86, 3.58], [10.3, 10.89, 3.26], [6.28, 5.67, 0.65], [7.27, 6.45, 4.91], [4.96, 2.63, 6.67], [2.31, 2.28, 7.41], [10.34, 7.77, 1.65], [1.56, 4.87, 7.56], [11.51, 0.9, 5.48], [6.28, 8.29, 1.56], [8.15, 5.92, 2.58], [1.91, 4.86, 4.85], [4.66, 5.62, 5.63], [2.07, 4.96, 10.31], [7.33, 2.16, 5.4], [5.16, 8.16, 3.99], [5.11, 2.67, 10.7], [6.55, 1.12, 8.96], [8.56, 9.46, 1.74], [8.07, 3.19, 7.86], [10.16, 6.58, 4.21], [9.42, 4.16, 9.92], [1.74, 8.44, 4.73], [11.19, 5.74, 11.62], [4.68, 11.44, 10.35], [3.68, 6.02, 1.31], [7.86, 8.97, 5.39], [2.47, 1.95, 10.37], [6.38, 9.22, 7.63], [1.03, 9.65, 2.3], [0.4, 7.38, 9.64], [7.27, 10.95, 3.73], [9.15, 4.96, 6.15], [0.15, 6.9, 6.63], [10.74, 11.6, 9.27], [6.48, 3.82, 3.75], [0.26, 3.59, 1.59], [3.03, 10.91, 4.59], [2.95, 2.3, 4.79], [11.02, 3.45, 7.75], [4.49, 11.54, 7.01], [9.42, 0.78, 7.21], [3.06, 3.46, 0.77], [3.44, 8.64, 2.0], [7.2, 11.45, 6.55], [2.83, 9.41, 10.54], [10.11, 9.19, 8.05], [8.95, 4.27, 0.85], [6.38, 11.18, 1.08], [0.64, 10.5, 6.9], [7.63, 1.98, 0.5], [8.82, 11.32, 11.27], [9.83, 6.42, 8.47], [10.9, 3.97, 4.06], [3.92, 4.27, 3.21], [1.01, 6.28, 2.63], [0.89, 11.38, 11.17], [0.11, 8.98, 11.6], [10.7, 1.05, 1.14], [2.44, 11.45, 8.63], [6.6, 9.37, 10.3], [4.61, 7.49, 10.91], [3.72, 6.1, 8.48], [5.77, 4.37, 8.67], [1.27, 0.88, 3.14], [3.06, 11.21, 1.16], [7.1, 6.48, 7.47], [11.54, 2.63, 10.43]]}}, "density": {"method": "The volume that VASP's r²SCAN gave after the learned potential's quench.", "known_error": "Against 31 measured amorphous metals it was 3% high on average, and its root-mean-square error in a change was 9%.", "g_per_cm3": 6.9}}